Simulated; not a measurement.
{"material": "amorphous SiO₂/largely crystalline HfO₂ with an oxide layer of 75% Lu and 25% Be", "family": "dipole layers between amorphous silica and largely crystalline hafnia", "design": {"dopant": "Lu", "codopant": "Be", "share": 25}, "added_cations_1e14_per_cm2": {"Be": 1.81, "Lu": 5.44}, "method": "Learned potentials made this structure. NEP89 quenched the two films, and PET-MAD relaxed them, and then, with every mass set to 25 u, melted the middle of the stack at 5000 K, held it at 3200 K for 4.5 ps, cooled it to 1400 K in 9 ps and then to 100 K, and relaxed it. r²SCAN at 500 eV (PAW, Γ point, dipole correction) then relaxed it for up to 12 steps, towards 0.12 eV/Å. Atoms tagged 0 stayed where the potentials put them, and those tagged 2 moved as one body. The undoped stacks' and crystalline oxides' values were calculated beforehand in the DFT code, with the same PAW files. A threshold shift is the vacuum step of a blank, which is the same stack with a layer of HfO₂, less this stack's.", "check_against_measurements": "This method missed its check: for six elements, differences between mean shifts were 0.32 V off, where 0.25 was allowed and predicting no change gives 0.44. That supports a large change's direction, and not its size. The other quantities are unchecked. No measured shift was compared for Be. No measured shift was compared for Lu.", "limits": "There is no silicon channel, gate metal or fixed charge, and the layer was put at the interface by hand. The potentials have no explicit long-range electrostatics. PET-MAD's energies favour large dipoles more than r²SCAN's do, so it probably exaggerates differences between layers. The slab's free faces can set its gap. The melt's height is fixed by an assumed volume for each oxide, which the added thickness mostly repeats.", "note": "This is one small glass. Its step scatters from glass to glass by 0.6 to 1.2 V, depending on the layer, so only the mean of many is a prediction. A state's shares are as the DFT code divides it among the atoms, and another division would give other shares.", "zero_of_the_shifts": "The blank only adds HfO₂ to HfO₂, which should shift nothing, yet its vacuum step lies 0.26 ± 0.05 V from that of the stack with no layer, for an unknown cause. So the zero of these shifts is unsure by about that much, and those from the blank were mostly more negative than the measured ones. This layer's mean shift is negative from the blank and positive from the stack with no layer, so the calculation doesn't show which way it moves a threshold.", "threshold_shift_of_all_cells_V": {"mean": -0.246, "standard_error": 0.077, "cells": 128, "mean_from_the_stack_with_no_layer": 0.019}, "r2SCAN": {"vacuum_step_hafnia_less_silica_eV": -1.443, "slab_gap_eV": 4.021, "highest_filled_state_shares": {"O": 0.93, "Si": 0.0, "Hf": 0.06, "Be": 0.0, "Lu": 0.01}, "lowest_empty_state_shares": {"O": 0.45, "Si": 0.0, "Hf": 0.55, "Be": 0.0, "Lu": 0.0}, "threshold_shift_V": -0.106, "largest_force_left_eV_per_angstrom": 0.107, "dopants": {"Be": {"effective_coordination_number": 2.95, "oxygen_bond_angstrom": 1.551, "share_of_its_oxygens_on_Si": 0.17, "share_of_its_oxygens_on_Hf": 0.67}, "Lu": {"effective_coordination_number": 5.01, "oxygen_bond_angstrom": 2.186, "share_of_its_oxygens_on_Si": 0.44, "share_of_its_oxygens_on_Hf": 0.64}}, "Si_O_Si_bridges": 41, "oxygens_on_one_Si": 14, "O_O_bonds": 0}, "structure_from_the_learned_potentials": {"cell_angstrom": [10.5, 10.5, 28.0], "elements": "O O Si O O O O O O O Si O O O Si Si O O Si Si O O Si Si O O Si O Si Si O Si Si Si Si Si O Si Si O Si O Si O O O O O Si O O O O O O Si O O O O O O O Si O O Si O O O O O Hf O O Hf O O O O O Hf Hf Hf O Hf O O O O Hf O O O Hf O O Hf Hf O O O O O O O Hf O O O Hf Hf Hf O O O O O O O O Hf O O O Hf Hf Hf O Hf O Hf O O Hf O O O O Hf Hf Hf O O O O O Be Lu Lu O O O Lu Lu O Be O O Lu Lu O O", "tags": "0101110100101101000010010111110001110000000001010000111101111101111110002112122122111122222122111122112112122111211221212211211212222112112212211111111111111111111", "positions_angstrom": [[8.918, 8.432, 8.182], [6.021, 6.289, 12.301], [9.775, 1.052, 6.948], [7.838, 10.185, 10.004], [0.017, 10.022, 12.993], [5.516, 0.553, 10.903], [4.837, 8.443, 7.78], [0.033, 3.439, 13.302], [6.283, 1.078, 8.396], [0.777, 1.049, 6.361], [9.307, 7.102, 14.385], [5.702, 6.305, 5.352], [0.975, 10.416, 10.499], [4.868, 6.648, 9.787], [7.134, 6.383, 6.224], [0.035, 3.176, 14.923], [3.78, 4.45, 5.097], [2.109, 9.531, 5.236], [1.842, 8.138, 6.078], [5.511, 2.351, 7.75], [7.963, 7.962, 13.962], [2.535, 3.349, 7.05], [4.111, 5.93, 5.747], [7.832, 3.849, 10.156], [6.579, 3.515, 7.528], [9.065, 3.298, 15.618], [0.444, 1.291, 9.819], [4.092, 4.861, 11.525], [9.387, 2.85, 12.241], [8.48, 8.696, 9.707], [4.159, 5.885, 7.371], [8.142, 3.76, 7.25], [2.794, 3.078, 8.62], [1.324, 6.751, 12.629], [2.592, 4.454, 11.076], [0.395, 9.363, 11.562], [8.94, 2.442, 6.649], [2.239, 0.499, 5.934], [9.228, 8.556, 6.592], [8.087, 7.658, 5.822], [5.133, 6.892, 8.214], [8.111, 5.044, 6.224], [3.501, 2.99, 5.786], [4.367, 2.756, 8.819], [4.866, 2.257, 6.276], [1.537, 5.586, 11.572], [2.849, 6.98, 5.429], [8.764, 4.139, 11.449], [3.508, 9.333, 8.109], [3.264, 0.193, 7.215], [6.653, 6.576, 7.766], [2.259, 8.384, 7.646], [10.328, 7.996, 15.334], [1.537, 8.244, 11.968], [2.522, 6.781, 13.741], [4.217, 10.101, 11.165], [0.204, 7.961, 6.134], [2.473, 4.416, 9.463], [7.449, 2.277, 10.319], [6.461, 4.667, 10.236], [7.403, 7.674, 10.253], [10.198, 2.036, 11.056], [8.663, 4.085, 8.76], [6.772, 0.885, 9.924], [3.586, 9.731, 9.697], [9.691, 8.597, 10.815], [5.398, 5.634, 10.974], [1.757, 1.959, 9.161], [7.421, 3.597, 18.012], [9.102, 10.183, 6.339], [2.8, 1.732, 5.003], [9.939, 0.973, 8.568], [10.472, 7.903, 22.57], [5.106, 3.05, 18.755], [10.273, 6.339, 17.389], [6.972, 2.655, 22.572], [5.191, 6.001, 15.631], [1.725, 3.948, 22.944], [3.472, 1.18, 21.183], [3.509, 3.061, 14.537], [10.47, 9.154, 20.986], [3.472, 2.654, 22.57], [3.516, 1.776, 19.084], [8.573, 10.075, 17.596], [3.23, 0.166, 12.361], [5.232, 10.167, 16.636], [8.722, 1.509, 22.997], [3.472, 6.43, 21.184], [6.973, 6.43, 21.184], [8.72, 9.198, 22.944], [8.722, 5.317, 21.472], [3.891, 8.811, 17.488], [10.473, 6.432, 21.181], [1.721, 1.507, 22.995], [0.056, 10.179, 15.004], [1.502, 8.251, 18.53], [8.507, 0.643, 19.268], [1.42, 4.513, 17.726], [3.472, 7.904, 22.571], [5.222, 1.508, 22.996], [10.154, 3.78, 18.068], [8.328, 2.053, 13.149], [10.471, 1.181, 21.184], [2.045, 0.294, 19.32], [8.657, 5.924, 19.394], [5.223, 6.758, 22.996], [7.119, 7.193, 19.068], [6.971, 9.153, 20.988], [10.471, 3.905, 20.99], [5.845, 3.326, 15.816], [6.842, 1.911, 19.073], [6.638, 7.293, 15.622], [6.973, 7.902, 22.571], [6.877, 0.876, 17.269], [8.836, 8.406, 18.752], [5.218, 3.948, 22.945], [8.718, 3.95, 22.946], [2.115, 2.931, 18.514], [6.972, 1.18, 21.184], [5.313, 6.188, 19.162], [8.724, 6.757, 22.997], [5.222, 0.067, 21.471], [2.102, 6.578, 16.492], [0.081, 10.16, 17.125], [3.472, 3.904, 20.986], [5.574, 4.529, 17.403], [8.816, 4.766, 17.145], [1.721, 0.068, 21.469], [8.617, 0.051, 15.535], [5.222, 5.318, 21.472], [5.221, 9.198, 22.945], [8.72, 0.069, 21.471], [6.972, 3.903, 20.988], [3.638, 0.863, 17.239], [2.115, 9.922, 17.542], [1.72, 9.198, 22.942], [7.098, 6.104, 17.343], [1.604, 5.782, 19.336], [3.472, 9.152, 20.987], [10.472, 2.654, 22.572], [10.456, 7.259, 19.215], [1.721, 5.318, 21.472], [1.721, 6.757, 22.996], [5.329, 0.963, 15.034], [5.267, 8.734, 15.025], [6.796, 8.675, 17.241], [2.307, 3.036, 11.719], [0.686, 7.085, 16.363], [7.425, 1.837, 15.063], [3.434, 8.831, 13.805], [1.082, 4.214, 15.615], [5.312, 0.541, 19.401], [8.522, 6.017, 15.3], [6.77, 8.13, 12.129], [2.316, 1.861, 13.325], [3.578, 4.84, 17.332], [4.733, 2.417, 15.191], [10.29, 6.61, 13.198], [0.655, 1.653, 14.929], [3.316, 6.938, 18.375], [3.219, 5.207, 15.139], [4.766, 8.806, 11.996], [2.096, 9.78, 15.266]]}, "structure_after_r2SCAN": {"cell_angstrom": [10.5, 10.5, 28.0], "elements": "O O Si O O O O O O O Si O O O Si Si O O Si Si O O Si Si O O Si O Si Si O Si Si Si Si Si O Si Si O Si O Si O O O O O Si O O O O O O Si O O O O O O O Si O O Si O O O O O Hf O O Hf O O O O O Hf Hf Hf O Hf O O O O Hf O O O Hf O O Hf Hf O O O O O O O Hf O O O Hf Hf Hf O O O O O O O O Hf O O O Hf Hf Hf O Hf O Hf O O Hf O O O O Hf Hf Hf O O O O O Be Lu Lu O O O Lu Lu O Be O O Lu Lu O O", "tags": "0101110100101101000010010111110001110000000001010000111101111101111110002112122122111122222122111122112112122111211221212211211212222112112212211111111111111111111", "positions_angstrom": [[8.918, 8.432, 8.182], [6.081, 6.372, 12.312], [9.775, 1.052, 6.948], [7.868, 10.196, 10.008], [0.138, 9.972, 12.886], [5.559, 0.546, 10.906], [4.837, 8.443, 7.78], [0.136, 3.416, 13.191], [6.283, 1.078, 8.396], [0.777, 1.049, 6.361], [9.446, 7.074, 14.266], [5.702, 6.305, 5.352], [1.02, 10.364, 10.386], [4.881, 6.656, 9.789], [7.134, 6.383, 6.224], [0.163, 3.139, 14.798], [3.78, 4.45, 5.097], [2.109, 9.531, 5.236], [1.842, 8.138, 6.078], [5.511, 2.351, 7.75], [8.12, 7.96, 13.876], [2.535, 3.349, 7.05], [4.111, 5.93, 5.747], [7.85, 3.861, 10.16], [6.579, 3.515, 7.528], [9.194, 3.256, 15.48], [0.486, 1.261, 9.772], [4.15, 4.904, 11.554], [9.472, 2.836, 12.163], [8.482, 8.696, 9.696], [4.159, 5.885, 7.371], [8.142, 3.76, 7.25], [2.794, 3.078, 8.62], [1.418, 6.726, 12.503], [2.691, 4.428, 11.041], [0.467, 9.307, 11.453], [8.94, 2.442, 6.649], [2.239, 0.499, 5.934], [9.228, 8.556, 6.592], [8.087, 7.658, 5.822], [5.133, 6.892, 8.214], [8.111, 5.044, 6.224], [3.501, 2.99, 5.786], [4.367, 2.756, 8.819], [4.866, 2.257, 6.276], [1.582, 5.499, 11.521], [2.849, 6.98, 5.429], [8.824, 4.133, 11.422], [3.508, 9.333, 8.109], [3.264, 0.193, 7.215], [6.653, 6.576, 7.766], [2.259, 8.384, 7.646], [10.488, 7.946, 15.209], [1.615, 8.181, 11.779], [2.614, 6.768, 13.611], [4.259, 10.086, 11.117], [0.204, 7.961, 6.134], [2.525, 4.435, 9.435], [7.453, 2.291, 10.32], [6.5, 4.704, 10.271], [7.39, 7.693, 10.238], [10.273, 2.019, 11.0], [8.663, 4.085, 8.76], [6.8, 0.896, 9.913], [3.596, 9.76, 9.673], [9.706, 8.569, 10.777], [5.451, 5.693, 10.995], [1.78, 1.947, 9.126], [7.585, 3.54, 17.853], [9.102, 10.183, 6.339], [2.8, 1.732, 5.003], [9.939, 0.973, 8.568], [10.663, 7.799, 22.356], [5.282, 2.972, 18.583], [10.464, 6.262, 17.208], [7.162, 2.551, 22.358], [5.334, 5.945, 15.486], [1.916, 3.844, 22.73], [3.663, 1.076, 20.969], [3.657, 2.999, 14.424], [10.661, 9.05, 20.772], [3.663, 2.55, 22.356], [3.695, 1.706, 18.894], [8.742, 10.005, 17.438], [3.278, 0.108, 12.319], [5.407, 10.11, 16.482], [8.913, 1.405, 22.783], [3.663, 6.327, 20.971], [7.164, 6.326, 20.97], [8.911, 9.094, 22.73], [8.913, 5.214, 21.258], [4.064, 8.741, 17.29], [10.664, 6.328, 20.967], [1.912, 1.403, 22.781], [0.194, 10.14, 14.88], [1.679, 8.173, 18.327], [8.691, 0.575, 19.091], [1.594, 4.42, 17.549], [3.663, 7.8, 22.358], [5.412, 1.404, 22.782], [10.33, 3.683, 17.871], [8.446, 1.981, 13.046], [10.662, 1.077, 20.97], [2.22, 0.218, 19.136], [8.841, 5.84, 19.188], [5.413, 6.654, 22.782], [7.299, 7.12, 18.885], [7.162, 9.049, 20.774], [10.662, 3.801, 20.776], [5.995, 3.26, 15.658], [7.021, 1.852, 18.891], [6.785, 7.225, 15.469], [7.164, 7.799, 22.357], [7.056, 0.83, 17.093], [9.011, 8.323, 18.572], [5.409, 3.845, 22.731], [8.909, 3.846, 22.732], [2.28, 2.837, 18.336], [7.163, 1.077, 20.97], [5.491, 6.088, 18.986], [8.915, 6.653, 22.783], [5.413, -0.036, 21.257], [2.288, 6.521, 16.306], [0.237, 10.091, 16.985], [3.662, 3.8, 20.772], [5.738, 4.466, 17.234], [8.987, 4.713, 17.008], [1.912, -0.036, 21.255], [8.764, -0.013, 15.385], [5.412, 5.214, 21.258], [5.412, 9.094, 22.731], [8.911, -0.035, 21.257], [7.162, 3.799, 20.774], [3.812, 0.8, 17.056], [2.284, 9.856, 17.363], [1.911, 9.094, 22.728], [7.254, 6.046, 17.168], [1.79, 5.704, 19.142], [3.663, 9.048, 20.773], [10.663, 2.55, 22.358], [10.642, 7.185, 19.022], [1.912, 5.214, 21.258], [1.912, 6.654, 22.782], [5.479, 0.899, 14.866], [5.454, 8.686, 14.844], [6.957, 8.611, 17.083], [2.462, 2.978, 11.632], [0.867, 7.021, 16.196], [7.565, 1.787, 14.953], [3.562, 8.768, 13.731], [1.236, 4.173, 15.445], [5.498, 0.442, 19.19], [8.676, 5.964, 15.152], [6.837, 8.231, 12.12], [2.42, 1.812, 13.254], [3.741, 4.746, 17.14], [4.893, 2.35, 15.032], [10.388, 6.593, 13.059], [0.767, 1.615, 14.823], [3.495, 6.856, 18.169], [3.389, 5.145, 14.948], [4.798, 8.764, 11.893], [2.236, 9.766, 15.135]]}, "run_times": ["melt and quench of 2 cells with the learned potential PET-MAD, 64 runs (163 atoms): 2,660 to 5,688 s each on 4 vCPUs (AMD EPYC, Intel Xeon).", "r²SCAN relaxation, 128 runs (163 atoms): 134 to 571 s each on 16 vCPUs (AMD EPYC, Intel Xeon).", "HSE06 single point, 4 runs (163 atoms): 427 to 854 s each on 16 vCPUs (AMD EPYC, Intel Xeon)."]}